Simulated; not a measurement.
{"material": "amorphous SiO₂/largely crystalline HfO₂ with an oxide layer of 50% Al and 50% Tm", "family": "dipole layers between amorphous silica and largely crystalline hafnia", "design": {"dopant": "Tm", "codopant": "Al", "share": 50}, "added_cations_1e14_per_cm2": {"Al": 3.63, "Tm": 3.63}, "method": "Learned potentials made this structure. NEP89 quenched the two films, and PET-MAD relaxed them, and then, with every mass set to 25 u, melted the middle of the stack at 5000 K, held it at 3200 K for 4.5 ps, cooled it to 1400 K in 9 ps and then to 100 K, and relaxed it. r²SCAN in our DFT code at 500 eV (PAW, Γ point, dipole correction) then relaxed it for up to 12 steps, towards 0.12 eV/Å. Atoms tagged 0 stayed where the potentials put them, and those tagged 2 moved as one body. The undoped stacks' and crystalline oxides' values were calculated beforehand in our DFT code, with the same PAW files. A threshold shift is the vacuum step of a blank, which is the same stack with a layer of HfO₂, less this stack's. The learned potential is poor for open 4f shells, so it melted Lu in place of Tm, and only the DFT relaxation tells the two apart. There Tm is trivalent, with its 4f electrons held in the core, so their levels are left out of the gap.", "check_against_measurements": "This method missed its check: for six elements, differences between mean shifts were 0.32 V off, where 0.25 was allowed and predicting no change gives 0.44. That supports a large change's direction, and not its size. The other quantities are unchecked. Measured with Al alone, in other stacks: +40 mV for each 10¹⁴/cm² (Suarez-Segovia et al., IEEE Electron Device Letters), and +0.12 V for 0.56 nm of its oxide (Zheng et al., IEEE Transactions on Electron Devices, 2022). No measured shift was compared for Tm.", "limits": "There is no silicon channel, gate metal or fixed charge, and the layer was put at the interface by hand. The potentials have no explicit long-range electrostatics. PET-MAD's energies favour large dipoles more than r²SCAN's do, so it probably exaggerates differences between layers. The slab's free faces can set its gap. The melt's height is fixed by an assumed volume for each oxide, which the added thickness mostly repeats.", "note": "This is one small glass. Its step scatters from glass to glass by 0.6 to 1.2 V, depending on the layer, so only the mean of many is a prediction. A state's shares are as our DFT code divides it among the atoms, and another division would give other shares.", "caution": "Some of these results are doubtful; see the notes after them.", "zero_of_the_shifts": "The blank only adds HfO₂ to HfO₂, which should shift nothing, yet its vacuum step lies 0.26 ± 0.05 V from that of the stack with no layer, for an unknown cause. So the zero of these shifts is unsure by about that much, and those from the blank were mostly more negative than the measured ones. This layer's mean shift is negative from the blank and positive from the stack with no layer, so the calculation doesn't show which way it moves a threshold.", "threshold_shift_of_all_cells_V": {"mean": -0.088, "standard_error": 0.086, "cells": 127, "mean_from_the_stack_with_no_layer": 0.173}, "r2SCAN": {"vacuum_step_hafnia_less_silica_eV": -0.072, "slab_gap_eV": 4.312, "highest_filled_state_shares": {"O": 0.95, "Si": 0.0, "Hf": 0.04, "Al": 0.0, "Tm": 0.0}, "lowest_empty_state_shares": {"O": 0.71, "Si": 0.26, "Hf": 0.01, "Al": 0.01, "Tm": 0.02}, "threshold_shift_V": -0.935, "largest_force_left_eV_per_angstrom": 0.092, "dopants": {"Al": {"effective_coordination_number": 4.17, "oxygen_bond_angstrom": 1.798, "share_of_its_oxygens_on_Si": 0.57, "share_of_its_oxygens_on_Hf": 0.43}, "Tm": {"effective_coordination_number": 5.41, "oxygen_bond_angstrom": 2.216, "share_of_its_oxygens_on_Si": 0.35, "share_of_its_oxygens_on_Hf": 0.85}}, "Si_O_Si_bridges": 40, "oxygens_on_one_Si": 16, "O_O_bonds": 0}, "structure_from_the_learned_potentials": {"cell_angstrom": [10.5, 10.5, 29.0], "elements": "O Si O Si O O O O O O Si O Si O O O O Si O Si O O O Si O O Si O O O O Si Si Si O O Si O Si O O O O O O O Si Si Si O Si O Si Si O Si O O O O Si O Si Si O O O O O O Si O O Hf O O Hf Hf Hf Hf O Hf O O Hf O Hf Hf Hf Hf O Hf O O O Hf O O Hf Hf O O O O O O O O O O O Hf Hf O O O O O Hf O Hf Hf O Hf Hf O O O Hf O O O O O O O Hf O O O O O O O Al Al Tm O O O O O O Al O O O Tm O Al Tm O O Tm", "tags": "01110011101001001010010001100110000011100011000111010000011110111111101121121222211212222111122112211222212212121121222121121112222112111112121111111111111111111111", "positions_angstrom": [[3.092, 1.121, 7.764], [10.219, 10.443, 12.595], [5.286, 5.701, 10.02], [4.768, 8.114, 15.312], [2.183, 6.984, 5.972], [3.866, 6.94, 8.013], [1.506, 2.248, 9.656], [0.271, 6.324, 10.823], [4.841, 6.463, 14.99], [9.058, 6.115, 8.682], [2.519, 10.5, 11.413], [5.565, 9.463, 7.605], [1.804, 0.98, 8.729], [0.456, 4.444, 8.984], [3.583, 2.873, 5.949], [0.832, 9.074, 6.611], [7.374, 1.256, 10.16], [8.568, 6.41, 7.171], [2.192, 10.335, 9.808], [7.041, 9.083, 8.167], [3.903, 4.361, 8.246], [9.606, 9.733, 13.872], [1.005, 6.893, 8.284], [4.42, 4.039, 6.732], [9.868, 6.897, 6.282], [5.054, 4.942, 19.906], [5.127, 10.009, 12.784], [9.535, 0.22, 5.603], [8.294, 2.97, 8.232], [6.445, 5.561, 12.424], [3.907, 9.69, 11.777], [8.001, 0.454, 6.135], [0.483, 0.132, 6.337], [3.167, 1.306, 6.158], [6.786, 10.088, 5.398], [8.024, 4.979, 6.548], [1.658, 5.564, 11.416], [4.661, 3.725, 11.795], [5.751, 1.772, 14.97], [7.524, 7.674, 7.413], [7.779, 2.079, 5.957], [0.487, 0.898, 7.784], [7.232, 9.109, 9.766], [5.071, 1.181, 16.281], [7.997, 10.326, 7.665], [5.934, 3.531, 6.939], [3.774, 6.914, 6.368], [7.98, 2.718, 9.822], [9.714, 6.989, 15.886], [1.207, 9.868, 12.144], [7.532, 3.424, 6.881], [7.026, 3.835, 10.479], [3.947, 5.738, 9.12], [5.308, 9.598, 6.008], [4.627, 8.132, 5.657], [0.841, 7.464, 6.76], [4.285, 0.281, 5.591], [8.496, 7.965, 16.331], [4.996, 8.925, 13.946], [9.148, 10.24, 11.34], [7.617, 10.288, 10.845], [4.343, 5.45, 5.904], [0.062, 5.992, 9.208], [5.82, 4.692, 11.205], [9.446, 2.888, 10.536], [1.888, 5.805, 12.979], [1.018, 4.034, 11.492], [2.759, 5.795, 10.27], [6.562, 10.045, 12.06], [1.712, 0.873, 5.526], [0.455, 3.309, 10.133], [2.913, 1.475, 11.885], [3.757, 3.126, 21.596], [1.212, 1.428, 17.702], [6.926, 4.847, 16.243], [8.957, 8.373, 23.55], [1.432, 8.53, 17.828], [10.254, 3.122, 23.178], [2.343, 8.374, 22.078], [5.006, 3.122, 23.18], [6.478, 10.122, 21.788], [6.59, 1.392, 17.67], [7.947, 10.285, 17.607], [9.006, 6.621, 21.593], [6.205, 4.975, 14.384], [8.957, 1.375, 23.55], [10.254, 6.621, 23.178], [10.255, 10.121, 23.179], [7.591, 1.372, 22.075], [1.149, 4.773, 17.953], [2.262, 6.598, 17.946], [3.763, 3.251, 19.509], [2.568, 8.383, 19.879], [9.006, 10.121, 21.593], [3.708, 8.375, 23.554], [6.399, 4.77, 18.311], [0.47, 8.052, 16.093], [3.708, 4.879, 23.554], [2.342, 4.875, 22.079], [3.819, 6.528, 19.449], [2.461, 4.859, 19.867], [0.898, 4.872, 23.601], [3.708, 1.375, 23.553], [8.958, 4.874, 23.551], [1.229, 6.624, 21.79], [9.586, 6.425, 14.375], [9.008, 3.122, 21.592], [6.151, 8.371, 23.598], [7.341, 6.612, 18.304], [6.479, 3.122, 21.79], [8.008, 4.118, 13.98], [5.005, 10.121, 23.18], [3.868, 10.002, 19.473], [5.024, 8.133, 19.181], [6.15, 1.372, 23.601], [5.867, 8.61, 16.34], [1.228, 3.122, 21.791], [1.229, 10.124, 21.79], [7.592, 4.872, 22.075], [5.655, 10.474, 18.744], [2.341, 1.373, 22.079], [9.006, 6.592, 19.484], [2.421, 3.128, 17.949], [7.591, 8.373, 22.075], [6.73, 8.573, 18.087], [2.245, 5.142, 15.896], [2.601, 10.25, 17.919], [3.757, 10.123, 21.595], [5.005, 6.621, 23.179], [6.478, 6.622, 21.788], [3.757, 6.625, 21.594], [7.813, 4.746, 19.936], [0.112, 10.155, 17.687], [0.9, 8.372, 23.602], [7.313, 1.796, 15.491], [0.077, 1.526, 19.44], [9.199, 3.054, 19.443], [3.03, 1.374, 19.952], [10.307, 4.932, 19.452], [0.9, 1.371, 23.602], [9.933, 5.686, 16.888], [6.15, 4.871, 23.6], [2.526, 3.021, 13.931], [7.914, 8.454, 19.923], [0.913, 2.182, 14.203], [3.445, 6.29, 16.432], [9.43, 9.853, 15.904], [10.4, 3.154, 17.5], [5.072, 1.037, 13.544], [10.401, 7.961, 19.034], [0.0, 1.516, 12.902], [7.856, 3.118, 17.873], [5.206, 3.239, 14.414], [3.902, 2.54, 12.854], [5.382, 2.882, 18.418], [7.905, 1.439, 19.887], [0.732, 1.305, 15.714], [8.806, 3.742, 15.982], [0.191, 3.866, 14.404], [1.841, 4.625, 14.315], [9.279, 10.198, 19.442], [3.323, 8.047, 16.072], [4.622, 5.756, 17.637], [9.526, 4.976, 12.97]]}, "structure_after_r2SCAN": {"cell_angstrom": [10.5, 10.5, 29.0], "elements": "O Si O Si O O O O O O Si O Si O O O O Si O Si O O O Si O O Si O O O O Si Si Si O O Si O Si O O O O O O O Si Si Si O Si O Si Si O Si O O O O Si O Si Si O O O O O O Si O O Hf O O Hf Hf Hf Hf O Hf O O Hf O Hf Hf Hf Hf O Hf O O O Hf O O Hf Hf O O O O O O O O O O O Hf Hf O O O O O Hf O Hf Hf O Hf Hf O O O Hf O O O O O O O Hf O O O O O O O Al Al Tm O O O O O O Al O O O Tm O Al Tm O O Tm", "tags": "01110011101001001010010001100110000011100011000111010000011110111111101121121222211212222111122112211222212212121121222121121112222112111112121111111111111111111111", "positions_angstrom": [[3.092, 1.121, 7.764], [10.494, 10.255, 12.342], [5.293, 5.722, 10.022], [4.818, 7.883, 14.982], [2.183, 6.984, 5.972], [3.866, 6.94, 8.013], [1.405, 2.179, 9.705], [0.259, 6.317, 10.79], [4.843, 6.233, 14.638], [9.058, 6.115, 8.682], [2.806, 10.483, 11.269], [5.565, 9.463, 7.605], [1.804, 0.98, 8.729], [0.483, 4.434, 8.947], [3.583, 2.873, 5.949], [0.832, 9.074, 6.611], [7.606, 1.165, 10.181], [8.568, 6.41, 7.171], [2.283, 10.311, 9.719], [7.041, 9.083, 8.167], [3.903, 4.361, 8.246], [9.837, 9.489, 13.555], [1.005, 6.893, 8.284], [4.42, 4.039, 6.732], [9.868, 6.897, 6.282], [5.208, 4.796, 19.569], [5.363, 9.869, 12.591], [9.535, 0.22, 5.603], [8.294, 2.97, 8.232], [6.913, 5.54, 12.19], [4.245, 9.699, 11.432], [8.001, 0.454, 6.135], [0.483, 0.132, 6.337], [3.167, 1.306, 6.158], [6.786, 10.088, 5.398], [8.024, 4.979, 6.548], [1.663, 5.599, 11.389], [4.894, 3.938, 12.106], [5.884, 1.509, 14.845], [7.524, 7.674, 7.413], [7.779, 2.079, 5.957], [0.487, 0.898, 7.784], [7.296, 9.043, 9.74], [5.265, 0.83, 16.128], [7.997, 10.326, 7.665], [5.934, 3.531, 6.939], [3.774, 6.914, 6.368], [7.995, 2.677, 9.807], [9.709, 6.848, 15.757], [1.56, 9.783, 12.062], [7.532, 3.424, 6.881], [6.842, 3.662, 10.308], [3.947, 5.738, 9.12], [5.308, 9.598, 6.008], [4.627, 8.132, 5.657], [0.841, 7.464, 6.76], [4.285, 0.281, 5.591], [8.57, 7.916, 16.172], [5.035, 8.685, 13.605], [9.45, 10.015, 11.055], [7.866, 10.165, 10.793], [4.343, 5.45, 5.904], [0.067, 5.979, 9.186], [5.959, 4.738, 11.143], [9.383, 3.124, 10.583], [1.958, 5.839, 12.922], [1.073, 4.056, 11.445], [2.759, 5.812, 10.235], [6.895, 9.905, 12.068], [1.712, 0.873, 5.526], [0.444, 3.337, 10.137], [3.219, 1.473, 11.706], [3.926, 2.964, 21.223], [1.35, 1.285, 17.375], [6.956, 4.702, 15.877], [9.127, 8.21, 23.177], [1.603, 8.373, 17.477], [10.424, 2.959, 22.805], [2.512, 8.211, 21.704], [5.176, 2.959, 22.807], [6.647, 9.959, 21.415], [6.821, 1.228, 17.501], [8.136, 10.147, 17.286], [9.176, 6.458, 21.219], [6.181, 4.691, 14.094], [9.126, 1.212, 23.177], [10.424, 6.458, 22.805], [10.425, 9.958, 22.806], [7.761, 1.209, 21.702], [1.315, 4.607, 17.73], [2.376, 6.442, 17.65], [3.92, 3.077, 19.15], [2.723, 8.242, 19.507], [9.176, 9.958, 21.22], [3.878, 8.212, 23.18], [6.516, 4.616, 17.984], [0.522, 7.836, 15.78], [3.877, 4.716, 23.181], [2.511, 4.712, 21.706], [3.973, 6.38, 19.097], [2.617, 4.685, 19.508], [1.068, 4.709, 23.227], [3.877, 1.212, 23.18], [9.127, 4.711, 23.178], [1.399, 6.461, 21.416], [9.384, 6.076, 14.362], [9.177, 2.96, 21.219], [6.32, 8.208, 23.225], [7.42, 6.438, 17.971], [6.649, 2.959, 21.416], [7.925, 3.743, 13.674], [5.175, 9.958, 22.806], [4.031, 9.841, 19.1], [5.136, 7.956, 18.731], [6.32, 1.209, 23.228], [5.946, 8.352, 15.981], [1.398, 2.96, 21.418], [1.398, 9.961, 21.417], [7.762, 4.709, 21.702], [5.874, 10.274, 18.512], [2.511, 1.211, 21.706], [9.165, 6.413, 19.067], [2.572, 2.952, 17.608], [7.761, 8.21, 21.702], [6.894, 8.414, 17.703], [2.198, 4.988, 15.671], [2.766, 10.103, 17.539], [3.926, 9.96, 21.222], [5.175, 6.458, 22.805], [6.647, 6.459, 21.415], [3.927, 6.462, 21.221], [7.97, 4.594, 19.575], [0.298, 9.989, 17.338], [1.069, 8.21, 23.229], [7.457, 1.629, 15.289], [0.232, 1.376, 19.076], [9.36, 2.928, 19.096], [3.171, 1.208, 19.58], [10.48, 4.74, 19.227], [1.069, 1.209, 23.229], [9.912, 5.642, 16.874], [6.32, 4.708, 23.227], [2.525, 2.941, 13.73], [8.073, 8.274, 19.537], [0.919, 2.083, 13.919], [3.485, 6.086, 16.122], [9.59, 9.781, 15.59], [10.547, 3.05, 17.165], [5.257, 0.843, 13.389], [10.563, 7.833, 18.707], [0.142, 1.356, 12.565], [8.004, 3.032, 17.547], [5.17, 2.953, 14.409], [4.044, 2.495, 12.879], [5.535, 2.713, 18.093], [8.044, 1.29, 19.489], [0.721, 1.153, 15.387], [8.897, 3.678, 15.667], [0.148, 3.731, 14.085], [1.768, 4.523, 14.092], [9.471, 9.986, 19.086], [3.375, 7.848, 15.747], [4.673, 5.503, 17.285], [9.229, 4.905, 12.676]]}, "notes_on_the_results": {"known_limit": "Where our DFT code holds a lanthanide's 4f shell in the core, it uses pslibrary's PAW files with an added f projector. That projector was set by agreement with VASP, so a repeat in VASP isn't wholly independent. "}, "run_times": ["melt and quench of 2 cells with the learned potential PET-MAD, 64 runs (164 atoms): 3,037 to 5,929 s each on 4 vCPUs (AMD EPYC, Intel Xeon).", "r²SCAN relaxation in our DFT code, 127 runs (164 atoms): 94 to 840 s each on 16 vCPUs (AMD EPYC, Intel Xeon).", "HSE06 single point in our DFT code, 4 runs (164 atoms): 530 to 1,198 s each on 16 vCPUs (AMD EPYC, Intel Xeon)."]}